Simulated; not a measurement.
{"formula": "Ag2W2O7", "space_group": "P-1", "property": "point defect", "of": {"defect": "interstitial O"}, "method": {"name": "HSE06 supercell at one k-point, with the atoms held where r²SCAN left them after a search in PBEsol, and corrected for its size", "program": "VASP 6.6.1, with our DFT code for the band gap and the permittivities, and pydefect 0.10.1 for the correction"}, "notes": ["Charges from +2 to −2 were calculated, in a supercell of 88 atoms whose images lie 10.1 Å apart. There, at one mean-value k-point, away from Γ, VASP relaxed 17 defect structures with PBEsol, and then, with r²SCAN, the best at each charge that the defect held. A relaxation stops, often at its first step in the second functional, once it is predicted to gain under 4 meV more in the first or 8 meV in the second, and that gain is counted. One that runs out of steps may have up to 50 meV left. The size correction (after Kumagai and Oba) uses a static permittivity of 10 to 21 by axis.", "Each charge's spin was chosen at a k-point that splits degenerate levels, and in PBEsol unless another came close there, so a higher one may be the true one. Only its likeliest places were calculated, so a lower one may have been missed. Only the nearest neighbours are listed, so longer bonds may be left out.", "The remaining notes are on the crystal's structure and ground state.", "r²SCAN puts Cu's and Ag's filled d levels too high, so such a compound's gap is typically 0.8 to 1.5 eV too narrow, and can close."], "caution": "Some of these results are doubtful; see the notes after them.", "structure": {"cell": {"a": 6.014, "b": 7.084, "c": 7.605, "alpha": 72.55, "beta": 85.53, "gamma": 76.52}, "sites": [["Ag", "2i", 0.2212, 0.2132, 0.2452], ["Ag", "2i", 0.2237, 0.835, 0.539], ["W", "2i", 0.2321, 0.2465, 0.7239], ["W", "2i", 0.2254, 0.7906, 0.046], ["O", "2i", 0.0733, 0.7865, 0.2954], ["O", "2i", 0.1075, 0.1426, 1.0018], ["O", "2i", 0.1654, 0.5052, 0.6983], ["O", "2i", 0.2771, 0.5361, 0.0686], ["O", "2i", 0.2987, 0.9016, 0.8046], ["O", "2i", 0.3424, 0.2271, 0.5051], ["O", "2i", 0.482, 0.816, 0.1536]], "relaxed_in": "r²SCAN", "starting_structure": "a measured one from the Crystallography Open Database"}, "values": {"host_band_gap_eV": 2.86, "stable_charges": [2, 1, 0, -1, -2], "transition_levels": [{"charges": "+2/+1", "above_valence_band_eV": 0.05, "below_conduction_band_eV": 2.8}, {"charges": "+1/0", "above_valence_band_eV": 0.33, "below_conduction_band_eV": 2.52}, {"charges": "0/-1", "above_valence_band_eV": 0.99, "below_conduction_band_eV": 1.86}, {"charges": "-1/-2", "above_valence_band_eV": 1.65, "below_conduction_band_eV": 1.21}]}, "ground_state": {"method": "r²SCAN", "program": "our DFT code", "energy_above_hull_meV_per_atom": 0, "magnetic_order": "none"}, "notes_on_the_results": {"notes": ["VASP then ran HSE06 on six of the defect's structures and on the perfect cell, with the atoms held. Those are the states that were stable in r²SCAN or might become so, and the hybrid hasn't tested any other charge. The valence-band top is the perfect cell's highest level, moved by r²SCAN's step from its k-point to the true top, and the gap of 2.9 eV is HSE06's by our DFT code. These values leave out spin–orbit coupling, which narrows the ground state's gap by 0.03 eV.", "As the Fermi level rises through the gap, the defect's charge goes from +2 to +1, then 0, then −1, then −2. (+2/+1) lies 0.05 eV above the valence-band top and 2.80 eV below the conduction-band bottom. (+1/0) lies 0.33 eV above the valence-band top and 2.52 eV below the conduction-band bottom. (0/−1) lies 0.99 eV above the valence-band top and 1.86 eV below the conduction-band bottom. (−1/−2) lies 1.65 eV above the valence-band top and 1.21 eV below the conduction-band bottom.", "Counting from the valence-band top, the study from r²SCAN's energies, in the same gap, has (+1/0) at 0.69 eV; (0/−1) at 1.26 eV; (−1/−2) at 1.81 eV.", "At a charge of −2, it has 1 W at 1.93 Å and 3 Ag at 2.16 to 2.27 Å, and one O atom has moved 1.0 Å away from it. At a charge of −1, with one unpaired electron and 61% of the atoms' spin on one O and one Ag, it has 1 W at 2.04 Å, 3 Ag at 2.09 to 2.25 Å and 2 O at 2.36 Å, and one O atom has moved 0.8 Å away from it. At a charge of 0, with two unpaired electrons and 63% of the atoms' spin on one O and two Ag, it has 3 Ag at 2.05 to 2.15 Å, 1 W at 2.30 Å and 2 O at 2.38 Å. At a charge of +1, with one unpaired electron and 68% of the atoms' spin on three Ag and one O, it has 3 Ag at 2.04 to 2.07 Å, 2 O at 2.36 Å and 1 W at 2.37 Å. At a charge of +2, it has 1 O at 1.35 Å.", "At a charge of +2, HSE06 leaves a force of 2.3 eV/Å, net of any in the perfect cell, on an atom, so that state might gain up to some tenths of an eV by relaxing.", "That near the valence-band top, and at so high a charge, (+2/+1) may not lie in the gap at all, given the error of the correction for the cell's size.", "In the study in r²SCAN, the last hole at a charge of +2 is bound hardly more deeply, if at all, than one that traps itself in the perfect crystal, which gains perhaps 0.21 eV with its self-interaction avoided. So it may belong or pass to the host, and that charge may not be stable. In such a compound of W, HSE06's gap may be too wide as well as too narrow, and the levels' depths err with it.", "The remaining notes are on the crystal's structure and ground state.", "The crystal's relaxation moved far from the starting structure."], "on_the_method": {"known_error": "This sort of defect wasn't checked systematically, but donors' levels deeper than 0.1 eV were 0.3 eV from measured ones on average, and anion vacancies' 0.5 eV."}}, "run_times": {"this_property": ["Our DFT code, r²SCAN single point (22 atoms, 36 k-points): 13 s on 4 vCPUs (Intel Xeon 6975P-C).", "Our DFT code, HSE06 single point with band energies (22 atoms, 36 k-points, bands at 1 k-point): 2.8 min on 16 vCPUs (AMD EPYC).", "Our DFT code, r²SCAN single point with band energies (22 atoms, 72 k-points, bands at 4 k-points): 19 s on 4 vCPUs (AMD EPYC 9R45).", "Our DFT code, r²SCAN DFPT Γ-point phonons, permittivity and Born charges with their ground state (22 atoms, 60 k-points, further k-points of its own for the field's response): 10 s on one H100 GPU.", "pydefect, finite-size charge corrections, 29 runs: 2 to 8 s each on 4 vCPUs, summing to 1.8 min.", "Its runs, timed or not, include those on the perfect crystal, and the semilocal search for the defect's structures."]}}